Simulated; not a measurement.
{"title": "ClF₃ breaking the last Si–O back bond of (*O)SiF₃, on α-cristobalite SiO₂(101) with 4.9 F per nm² (after 2 HF)", "sort": "cleavage of the last back bond", "process": "chemical etching, by neutral molecules or atoms in a vacuum, with no ions, light or solvent", "equation": "(*O)SiF₃ + ClF₃(g) → *OClF₂ + SiF₄(g)", "notation": "A star marks an atom that is bound to the rest of the solid, a dot a dangling bond, and (g) one molecule or atom in the gas.", "surface": "α-cristobalite SiO₂(101) with 4.9 F per nm². The surface had already been through (*O)₃SiF + HF(g) → (*O)₂SiF₂ + *OH. Then came (*O)₂SiF₂ + HF(g) → (*O)SiF₃ + *OH. Each earlier step gave the lowest such product that a search found, whatever its barrier.", "molecules": ["ClF₃, chlorine trifluoride"], "series": [{"series": "A molecule breaks one of a surface atom's bonds (the proton's relay: none; the surface: α-cristobalite SiO₂(101) with 4.9 F per nm²; the site: 1; the bond: to *O (a back bond); the atom's end groups: F₃; the atom's bonds to the solid: 1; the earlier steps: 2 × HF)", "what_changes": "the etchant", "here": "ClF₃"}, {"series": "A molecule breaks one of a surface atom's bonds (the etchant: ClF₃; the proton's relay: none; the atom's end groups: F₃; the atom's bonds to the solid: 1; the earlier steps: 2 × HF; the kind of bond: one to the solid)", "what_changes": "the surface and its site", "here": "α-cristobalite SiO₂(101) with 4.9 F per nm²; site 1; (*O)SiF₃; bond to *O (a back bond)"}, {"series": "A molecule breaks one of a surface atom's bonds (the etchant: ClF₃; the proton's relay: none; the surface: α-cristobalite SiO₂(101) with 4.9 F per nm²; the site: 1; the atom's end groups at first: F; the kind of bond: one to the solid; the earlier steps' gas: HF)", "what_changes": "the number of earlier steps on that atom", "here": "2, (*O)SiF₃, bond to *O (a back bond)"}], "method": {"slab": "The slab was cut from the bulk crystal, with two sheets of tetrahedra. Its lowest layers are held at the bulk's places, and their cut bonds are capped with H. Its top was annealed with the learned potential PET-MAD-S 1.6, and r²SCAN+rVV10 then chose among several forms. For this record DFT relaxed all but the 40 held atoms of the slab's 108 (Si₃₂H₁₀O₅₆F₁₀), in a periodic cell of 12.86 by 12.86 Å at 99° (1.63 nm²) that is 25 Å high. The cell's sides and the held atoms' places were set beforehand, with our DFT code, another plane-wave PAW code.", "dft": "Plane-wave PAW DFT in VASP 6.6.1, with a cutoff of 500 eV, the Γ point alone, Gaussian smearing of 0.01 eV and a dipole correction. Each gas is one molecule in a box, at the same cutoff. The PAW datasets are VASP's Cl_h, F_GW_new, H_GW, O_GW_new and Si, whose projectors are applied in real space on slabs. Structures were converged on r²SCAN+rVV10's own forces, to 0.03 eV/Å unless a doubt says otherwise, by our optimiser, in which a learned potential only chooses the next point. Each energy is then a single point from a fresh start, with its total moment held at a whole number. Where a closed shell on a slab had orbitals that polarise easily, or a narrow gap, a start with opposed moments was tried too, and a triplet if that won, if the gap was narrow or, in r²SCAN+rVV10, if one atom had filled and empty levels close together. A molecule with a small gap was tried at other total moments. Other methods began from r²SCAN+rVV10's moments, and on a slab kept an open shell's total. The lowest state is given, and that search can miss a lower one. The values in HSE06-D3(BJ), rev-vdW-DF2 and RPBE are such single points on r²SCAN+rVV10's structures, and not those methods' own minima or saddles. RPBE has no dispersion term, so can put a state that dispersion binds, as it does a large adsorbed molecule, far too high. The values on a finer k-mesh are single points on the same structures. Short launches in RPBE start each run, seed its spins, and print the charges of r²SCAN+rVV10's orbitals, which they then hold still. Their energies and forces, of which VASP can warn, aren't used. HSE06's exact exchange is on VASP's coarser grid (PRECFOCK = Fast), which by an estimate puts about 1% of such cases off by 0.02 to 0.05 eV, or over 10% of a small value.", "search": "Paths were searched with the potential PET-MAD (PET-MAD-S 1.6, learned from r²SCAN without spin), with D3(BJ) added. From 2 choices of reacting atoms it relaxed 112 poses with the bonds half made, tried to climb from 16 of them to saddles, and drove the bonds from 10 other starts, and found 8 paths, repeats included. 4 of the lowest paths were then tried in DFT. The record gives one that runs downhill from the gas if there is one, and otherwise the lowest, preferring those without side reactions. Each saddle has a negative curvature in DFT, and was followed down on both sides. A lower path, or another reaction altogether, may exist. Any barrier between the gas and the path's start wasn't searched for in DFT. Beside those counts, a second search from 37 new starts, with another learned potential, offered DFT two further paths. Paths that begin after some other reaction were refused. That was so for 6 of the first search's tries, so another reaction may come first. The lowest product was also sought by a second search, from new starts. A further try sought open lines along which to lead the etchant to the bond, but none looked promising in PET-MAD, so DFT followed none.", "clusters": "A value “on a cluster” is the slab's in HSE06-D3(BJ), plus the named method's less HSE06-D3(BJ)'s on H3ClF6OSi2, which is cut from each structure around the reacting atoms, with H on its 3 cut bonds. A gas is its own cluster. Those runs are PySCF's, all-electron and scalar-relativistic (X2C), with density fitting and no counterpoise correction. The functionals are in x2c-TZVPPall with added diffuse functions, and the VV10 and rVV10 terms are evaluated on densities that were converged without them. CCSD(T) is on restricted Hartree–Fock orbitals in x2c-TZVPPall, with a frozen core, and without the empty natural orbitals that MP2 and HSE06 hardly fill. MP2 adds those orbitals and the step to x2c-QZVPPall with diffuse functions, without extrapolating. Whatever the cluster leaves out, such as most of a molecule's binding by dispersion, stays the hybrid's. As a test of the cut, the change from r²SCAN+rVV10 to HSE06-D3(BJ) in the reaction energy differs by 0.03 eV between cluster and slab, or 18% of that value. In six steps of deposition, ωB97M-V's values on a cluster lay a mean 0.07 eV (6%) from its values on the whole slab in our DFT code, mostly binding more, and 0.19 eV (25%) for one adsorption.", "zero_point_terms": "They are harmonic, from the vibrations of 10 atoms at and around the reacting bonds, with all the others held. DFT's are from central differences of 0.03 Å, which soften the turning of an X–H, so that a free H₂'s or HF's reads up to about 200i cm⁻¹. "}, "known_errors": ["Where 17 saddles from the same search were set against experiments, mostly for small molecules on silicon and metals, r²SCAN+rVV10's energy from the gas was off by 0.38 eV on average (70% of their mean size), and too low in 16. Against seven measured activation energies of eliminations from silanes, halodisilanes and germanes in the gas, r²SCAN+rVV10 with zero-point terms was off by 0.18 eV on average (8%), and missed our mark on the changes between like reactions (0.28 eV off, or about 100% of their mean size). On those molecules ωB97M-V (7%) and CCSD(T) (5%) met our marks. The highest step of one atom's removal didn't predict the measured activation energies of eight whole etches of Si and SiO₂, and missed our mark. Three of those, all by halogens or their atoms, had a stage for which no path to a stable product was found, and the other five were off by 0.8 eV on average (about 80%). These checks, and any counts of repeated searches, are from calculations in our DFT code, another code. The quickest 26 of 28 steps that were searched afresh in both codes had the same sort of outcome, though in one a search found only a part of the path. Their r²SCAN+rVV10 barriers and other energies differed by a mean 0.018 eV (under 2%), and by at most 0.05 eV but for two reaction energies (0.13 and 0.28 eV), whose searches probably found different products. The other 2 weren't compared.", "In a random 44 steps with a whole barrier, a harder search from another seed moved that by a mean 0.04 eV (3%), and lowered no highest saddle by over 0.05 eV, but in two it found only a barrier 0.3 or 0.5 eV (5 or 48%) higher. Of eight with a partial or stray path, it lowered one by 1.05 eV (75% of those barriers' mean). Of 11 with no barrier, it gave a saddle in one. ", "Energies are electronic ones, extrapolated to no smearing, with no zero-point, thermal or entropy terms and no spin–orbit coupling. They hold for this slab and coverage, and the slab's size wasn't varied for this case.", "A surface that earlier steps prepared may not be in its lowest form. "], "doubts": ["In this step both of the molecule's halves form new bonds. A step in which one atom is taken and the rest escapes as a radical wasn't searched, and may be easier.", "Some of these results are doubtful; see the notes after them."], "reacting_bonds": {"mechanism_searched": "The reacting Si atom gains F, and the O atom from which it parts gains ClF₂.", "site_and_mechanism": "directly", "bonds_to_form": ["Si81–F110", "O85–Cl109"], "bonds_to_break": ["F110–Cl109", "Si81–O85"]}, "outcome": "Two saddles were found on the path. The etchant first binds elsewhere (F107–Cl109), so the path includes its moves there and back.", "values": [{"quantity": "barrier, on a path where the etchant first binds elsewhere", "definition": "The energy of saddle 2 less that of the adsorbed complex. It's the path's largest rise from a minimum to a later saddle. The path itself starts 0.10 eV above the latter, and no barrier between those two was calculated.", "eV": {"r²SCAN+rVV10": 0.97, "CCSD(T) on a cluster": 1.21, "HSE06-D3(BJ)": 1.25, "rev-vdW-DF2": 1.03, "RPBE": 1.78, "ωB97M-V on a cluster": 1.21, "r²SCAN+rVV10 on a finer k-mesh": 0.97}, "agreement": "The slab's 3 methods with dispersion span 0.28 eV, or 29% of r²SCAN+rVV10's value.", "zero_point_term_to_add_eV": {"r²SCAN+rVV10": 0.01}}, {"quantity": "saddle's energy from the gas, on a path where the etchant first binds elsewhere", "definition": "The energy of saddle 2 less that of the reactants apart. It's negative where the saddle lies below the gas's level.", "eV": {"r²SCAN+rVV10": 0.46, "CCSD(T) on a cluster": 0.82, "HSE06-D3(BJ)": 0.88, "rev-vdW-DF2": 0.59, "RPBE": 1.94, "ωB97M-V on a cluster": 0.83, "r²SCAN+rVV10 on a finer k-mesh": 0.46}, "agreement": "The slab's 3 methods with dispersion agree on the sign, and span 0.42 eV, or 91% of r²SCAN+rVV10's value. RPBE, without dispersion, has the same sign as r²SCAN+rVV10.", "zero_point_term_to_add_eV": {"r²SCAN+rVV10": 0.03}}, {"quantity": "reverse barrier, on a path where the etchant first binds elsewhere", "definition": "The energy of saddle 2 less that of the path's end. It's the largest such rise on the way back from the path's end.", "eV": {"r²SCAN+rVV10": 0.93, "CCSD(T) on a cluster": 1.19, "HSE06-D3(BJ)": 1.16, "rev-vdW-DF2": 1.01, "RPBE": 1.79, "ωB97M-V on a cluster": 1.08, "r²SCAN+rVV10 on a finer k-mesh": 0.93}, "agreement": "The slab's 3 methods with dispersion span 0.23 eV, or 25% of r²SCAN+rVV10's value.", "zero_point_term_to_add_eV": {"r²SCAN+rVV10": 0.02}}, {"quantity": "largest rise, on a path where the etchant first binds elsewhere", "definition": "Each method's own largest rise from one state to a later one, between the reactants and the products, among the states that it calculated. In r²SCAN+rVV10 it's from the adsorbed complex to saddle 2.", "eV": {"r²SCAN+rVV10": 0.97, "CCSD(T) on a cluster": 1.21, "HSE06-D3(BJ)": 1.25, "rev-vdW-DF2": 1.03, "RPBE": 1.94, "ωB97M-V on a cluster": 1.21, "r²SCAN+rVV10 on a finer k-mesh": 0.97}, "agreement": "The slab's 3 methods with dispersion span 0.28 eV, or 29% of r²SCAN+rVV10's value.", "zero_point_term_to_add_eV": {"r²SCAN+rVV10": 0.01}}, {"quantity": "adsorption energy", "definition": "The energy of the adsorbed complex less that of the reactants apart. It's negative where the gas binds, before it reacts. Only places near the reacting sites were searched.", "eV": {"r²SCAN+rVV10": -0.51, "CCSD(T) on a cluster": -0.38, "HSE06-D3(BJ)": -0.37, "rev-vdW-DF2": -0.44, "RPBE": 0.16, "ωB97M-V on a cluster": -0.38, "r²SCAN+rVV10 on a finer k-mesh": -0.51}, "agreement": "The slab's 3 methods with dispersion agree on the sign, and span 0.14 eV, or 27% of r²SCAN+rVV10's value. RPBE, without dispersion, has the opposite sign to r²SCAN+rVV10.", "zero_point_term_to_add_eV": {"r²SCAN+rVV10": 0.02}}, {"quantity": "reaction energy", "definition": "The energy of the products apart less that of the reactants apart. It's negative where the step releases energy. The surface after was relaxed from this path's end, and may not be in its lowest form.", "eV": {"r²SCAN+rVV10": -0.15, "CCSD(T) on a cluster": -0.12, "HSE06-D3(BJ)": -0.04, "rev-vdW-DF2": -0.2, "RPBE": -0.09, "ωB97M-V on a cluster": 0.0, "r²SCAN+rVV10 on a finer k-mesh": -0.15}, "agreement": "The slab's 3 methods with dispersion agree on the sign, and span 0.16 eV, or 107% of r²SCAN+rVV10's value. RPBE, without dispersion, has the same sign as r²SCAN+rVV10.", "zero_point_term_to_add_eV": {"r²SCAN+rVV10": 0.0}}, {"quantity": "reaction energy to the lowest product found", "definition": "The same equation's energy, to the lowest product of a separate search over sites and conformers, which a learned potential proposed and DFT relaxed. No path to that product was calculated. This case's series take this value. Its route or site: directly. In it O85 is bonded to Cl109 and Si61; Cl109 is bonded to O85, F112 and F110.", "eV": {"r²SCAN+rVV10": -0.67, "HSE06-D3(BJ)": -0.58, "rev-vdW-DF2": -0.66, "RPBE": -0.57, "r²SCAN+rVV10 on a finer k-mesh": -0.67}, "agreement": "The slab's 3 methods with dispersion agree on the sign, and span 0.09 eV, or 13% of r²SCAN+rVV10's value. RPBE, without dispersion, has the same sign as r²SCAN+rVV10."}, {"quantity": "reaction energy before anything leaves", "definition": "The energy of the path's end less that of the reactants apart.", "eV": {"r²SCAN+rVV10": -0.47, "CCSD(T) on a cluster": -0.36, "HSE06-D3(BJ)": -0.28, "rev-vdW-DF2": -0.41, "RPBE": 0.16, "ωB97M-V on a cluster": -0.24, "r²SCAN+rVV10 on a finer k-mesh": -0.46}, "agreement": "The slab's 3 methods with dispersion agree on the sign, and span 0.19 eV, or 40% of r²SCAN+rVV10's value. RPBE, without dispersion, has the opposite sign to r²SCAN+rVV10.", "zero_point_term_to_add_eV": {"r²SCAN+rVV10": 0.02}}, {"quantity": "desorption energy of what leaves", "definition": "The energy of the products apart less that of the path's end. It includes the surface's relaxation afterwards, and no barrier to it was searched for. In r²SCAN+rVV10 its surface after the step lies 0.52 eV above the lowest product found, so a better way to the gas may need up to that much less.", "eV": {"r²SCAN+rVV10": 0.31, "CCSD(T) on a cluster": 0.24, "HSE06-D3(BJ)": 0.24, "rev-vdW-DF2": 0.22, "RPBE": -0.24, "ωB97M-V on a cluster": 0.25, "r²SCAN+rVV10 on a finer k-mesh": 0.31}, "agreement": "The slab's 3 methods with dispersion agree on the sign, and span 0.09 eV, or 29% of r²SCAN+rVV10's value. RPBE, without dispersion, has the opposite sign to r²SCAN+rVV10.", "zero_point_term_to_add_eV": {"r²SCAN+rVV10": -0.02}}], "notes": ["Where two minima follow each other on the path, the saddle between them wasn't located. They can differ in conformation or in bonding."], "states": {"about": "All of these are r²SCAN+rVV10's, unless a key names another method. An atom's number is its place in the cell, and a bonded neighbour is any atom within about 1.3 times the sum of the covalent radii, which at a saddle can be a mere contact. Energies count from the surface before the step, with any arriving gas far away. An imaginary wavenumber is from DFT's curvature along a direction that the optimiser's model gave, so its size is roughly a lower limit. A slab's gap and edges are those of the whole thin slab at its k-points, surface states and underside included, so they aren't the material's own. Where a molecule has no bound empty level, its LUMO is a state of its box. The dipole is the whole cell's, and is positive where its positive end is on top. Bader's charges are from VASP's smooth valence density, in basins that critic2 found, and in tests lay up to 0.23 e from those of our DFT code (about 6% of Si's, and 10% of H's). ", "in_order": [{"state": "the surface before the step", "is": "a minimum", "lengths_Å": {"Si81–O85": 1.6}, "bonded_neighbours_Å": {"Si81": "F107 1.56, F101 1.57, F105 1.57, O85 1.60", "O85": "Si81 1.60, Si61 1.62"}, "bader_charges_e": {"Si81": 3.28, "O85": -1.62}, "gap_eV": {"r²SCAN+rVV10": 6.9, "HSE06-D3(BJ)": 8.1}, "band_edges_from_the_vacuum_eV": {"r²SCAN+rVV10": {"highest_filled": -9.17, "lowest_empty": -2.26}, "HSE06-D3(BJ)": {"highest_filled": -10.12, "lowest_empty": -2.02}}, "dipole_e_Å": -0.98, "angles_deg": {"Si81–O85–Si61": 142}}, {"state": "the arriving gas", "is": "a molecule of ClF₃", "lengths_Å": {"F110–Cl109": 1.72}, "bonded_neighbours_Å": {"Cl109": "F111 1.61, F110 1.72, F112 1.72", "F110": "Cl109 1.72"}, "bader_charges_e": {"Cl109": 1.3, "F110": -0.47}, "homo_lumo_gap_eV": {"r²SCAN+rVV10": 3.45, "HSE06-D3(BJ)": 5.15}}, {"state": "the adsorbed complex", "is": "a minimum off the path, the lowest that was found with the gas whole, which may lie at another site", "energy_eV": -0.51, "lengths_Å": {"F110–Cl109": 1.69, "F112–H108": 1.71, "Cl109–O86": 2.65}, "bonded_neighbours_Å": {"O86": "Si82 1.62, Si62 1.63", "H108": "O78 0.97", "Cl109": "F111 1.60, F110 1.69, F112 1.81", "F110": "Cl109 1.69", "F112": "Cl109 1.81"}, "bader_charges_e": {"O86": -1.6, "H108": 0.71, "Cl109": 1.31, "F110": -0.44, "F112": -0.54, "sum over the atoms from the gas": -0.02}, "gap_eV": {"r²SCAN+rVV10": 3.64, "HSE06-D3(BJ)": 5.16}, "dipole_e_Å": -0.86}, {"state": "the path's start", "is": "a minimum", "energy_eV": -0.41, "lengths_Å": {"Si81–F110": 3.21, "O85–Cl109": 4.86, "F110–Cl109": 1.8, "Si81–O85": 1.61}}, {"state": "saddle 1", "is": "a saddle", "energy_eV": 0.4, "lengths_Å": {"Si81–F110": 1.74, "O85–Cl109": 4.0, "F110–Cl109": 2.51, "Si81–O85": 1.66}, "angles_deg": {"Cl109–F110–Si81": 104, "O85–Si81–F110": 89, "F110–Cl109–O85": 34, "Si81–O85–Cl109": 57}, "bonded_neighbours_Å": {"Si81": "F105 1.59, F101 1.63, F107 1.66, F110 1.74, O85 1.66", "O85": "Si61 1.62, Si81 1.66", "Cl109": "F111 1.58, F112 1.59", "F110": "Si81 1.74"}, "bader_charges_e": {"Si81": 3.29, "O85": -1.61, "Cl109": 1.43, "F110": -0.82}, "gap_eV": {"r²SCAN+rVV10": 1.79, "HSE06-D3(BJ)": 3.15}, "dipole_e_Å": -0.46}, {"state": "intermediate 1", "is": "a minimum", "energy_eV": -0.42, "lengths_Å": {"Si81–F110": 1.57, "O85–Cl109": 3.36, "F110–Cl109": 3.32, "Si81–O85": 1.6}, "other_bonds_since_the_reactants": "F107–Cl109 formed, and Si81–F107 parted"}, {"state": "intermediate 2", "is": "a minimum", "energy_eV": 0.4, "lengths_Å": {"Si81–F110": 1.7, "O85–Cl109": 2.21, "F110–Cl109": 3.04, "Si81–O85": 1.79}}, {"state": "saddle 2", "is": "a saddle", "energy_eV": 0.46, "lengths_Å": {"Si81–F110": 1.67, "O85–Cl109": 2.14, "F110–Cl109": 2.91, "Si81–O85": 1.9}, "angles_deg": {"Cl109–F110–Si81": 80, "O85–Si81–F110": 81, "F110–Cl109–O85": 52, "Si81–O85–Cl109": 100}, "bonded_neighbours_Å": {"Si81": "F105 1.59, F107 1.59, F101 1.62, F110 1.67, O85 1.90", "O85": "Si61 1.64, Si81 1.90", "Cl109": "F111 1.65, F112 1.66", "F110": "Si81 1.67"}, "bader_charges_e": {"Si81": 3.29, "O85": -1.41, "Cl109": 1.23, "F110": -0.83}, "gap_eV": {"r²SCAN+rVV10": 3.66, "HSE06-D3(BJ)": 5.08}, "dipole_e_Å": -1.38}, {"state": "the path's end", "is": "a minimum", "energy_eV": -0.47, "lengths_Å": {"Si81–F110": 1.56, "O85–Cl109": 1.88, "F110–Cl109": 3.67, "Si81–O85": 3.6}, "bonded_neighbours_Å": {"Si81": "F107 1.56, F101 1.56, F110 1.56, F105 1.57", "O85": "Si61 1.63, Cl109 1.88", "Cl109": "F111 1.63, F112 1.71, O85 1.88", "F110": "Si81 1.56"}, "bader_charges_e": {"Si81": 3.29, "O85": -1.23, "Cl109": 1.22, "F110": -0.83}, "gap_eV": {"r²SCAN+rVV10": 3.82, "HSE06-D3(BJ)": 5.35}, "dipole_e_Å": -0.99}, {"state": "the surface after the step", "is": "a minimum", "lengths_Å": {"O85–Cl109": 1.87}, "bonded_neighbours_Å": {"O85": "Si61 1.63, Cl109 1.87", "Cl109": "F111 1.63, F112 1.71, O85 1.87"}, "bader_charges_e": {"O85": -1.22, "Cl109": 1.22}, "gap_eV": {"r²SCAN+rVV10": 3.81, "HSE06-D3(BJ)": 5.35}, "band_edges_from_the_vacuum_eV": {"r²SCAN+rVV10": {"highest_filled": -9.02, "lowest_empty": -5.21}, "HSE06-D3(BJ)": {"highest_filled": -10.02, "lowest_empty": -4.67}}, "dipole_e_Å": -1.02}, {"state": "the leaving gas", "is": "a molecule of SiF₄", "lengths_Å": {"Si81–F110": 1.56}, "bonded_neighbours_Å": {"Si81": "F107 1.56, F105 1.56, F101 1.56, F110 1.56", "F110": "Si81 1.56"}, "bader_charges_e": {"Si81": 3.3, "F110": -0.82}, "homo_lumo_gap_eV": {"r²SCAN+rVV10": 10.5, "HSE06-D3(BJ)": 11.51}}]}, "structures": {"about": "Positions in Å of the reacting groups and the atoms that hold them, with the vacuum along +z. The minima and saddles are r²SCAN+rVV10's. The slab is periodic in its plane, so two bonded atoms may be printed a cell apart.", "the path's start": "Si61 7.51 14.03 11.79; Si81 6.72 13.14 14.52; O85 6.56 13.34 12.92; F101 7.68 14.25 15.08; F105 7.34 11.74 14.84; F107 5.33 13.28 15.22; Cl109 3.36 10.74 15.50; F110 4.56 10.80 14.16; F111 4.62 10.54 16.48; F112 2.33 10.66 16.83", "saddle 1": "Si61 7.45 13.99 11.81; Si81 6.58 12.88 14.41; O85 6.41 13.23 12.80; F101 7.67 14.06 14.70; F105 7.53 11.72 14.93; F107 5.47 13.69 15.36; Cl109 3.30 12.81 15.29; F110 5.31 11.70 14.25; F111 3.86 12.22 16.65; F112 1.77 12.72 15.73", "saddle 2": "Si61 7.65 13.96 11.83; Si81 7.72 12.48 14.59; O85 6.88 13.11 13.00; F101 8.36 13.96 14.63; F105 8.95 11.64 14.03; F107 7.64 12.36 16.17; Cl109 5.00 13.74 13.82; F110 6.51 11.34 14.45; F111 5.76 14.48 15.09; F112 3.51 14.01 14.50", "the path's end": "Si61 7.54 13.96 11.81; Si81 7.57 11.10 15.77; O85 6.69 13.13 12.93; F101 7.13 12.38 16.54; F105 8.75 11.45 14.80; F107 8.03 10.02 16.79; Cl109 5.38 13.98 13.96; F110 6.36 10.58 14.93; F111 6.57 14.59 14.89; F112 4.23 14.72 14.99"}, "notes_on_the_results": {"doubts": ["Intermediate 2 lies 0.83 eV above intermediate 1. No path up to it was converged, so a higher saddle may lie there.", "By intermediate 1, F107–Cl109 formed, and Si81–F107 parted too. The equation doesn't show that, and the energies include it."]}, "run_times": ["search for the lowest product with the learned potential PET-MAD and D3(BJ), 3 runs (106 to 112 atoms): 309 to 512 s each on 16 vCPUs (AMD EPYC).", "relaxations with the learned potential PET-MAD and D3(BJ) (108 atoms): 595 s on 8 vCPUs (AMD EPYC).", "search for the step's paths with the learned potential PET-MAD and D3(BJ) (112 atoms): 4,786 s on 16 vCPUs (AMD EPYC).", "starts for a second search with the learned potential PET-MAD and D3(BJ) (112 atoms): 505 s on 8 vCPUs (AMD EPYC).", "searches for saddles and their ends with a learned potential, and not DFT (112 atoms): 218 s on one shared H100.", "single points on a second search's paths with the learned potential PET-MAD and D3(BJ) (112 atoms): 190 s on 4 vCPUs (AMD EPYC).", "first guesses at the step's saddles with the learned potential PET-MAD and D3(BJ) (112 atoms): 572 s on 16 vCPUs (AMD EPYC).", "relaxations with a learned potential, and not DFT (107 atoms): 45 s on one shared H100.", "checks of the proposed structures with the learned potential PET-MAD and D3(BJ) (112 atoms): 24 s on 8 vCPUs (AMD EPYC).", "search for open lines to the bond with the learned potential PET-MAD and D3(BJ) (112 atoms): 688 s on 16 vCPUs (AMD EPYC).", "single points of a molecule or a capped cluster in HSE06-D3(BJ), ωB97M-V, r²SCAN+rVV10, in a triple-zeta basis, in PySCF, 8 runs (4 to 13 atoms): 24 to 134 s each on 8 vCPUs (AMD EPYC, Intel Xeon).", "CCSD(T) of a molecule or a capped cluster in a triple-zeta basis, with MP2 in a quadruple-zeta one, in PySCF, 4 runs (4 to 9 atoms): 34 to 74 s each on 8 vCPUs (AMD EPYC, Intel Xeon).", "CCSD(T) of a molecule or a capped cluster in a triple-zeta basis, with MP2 in a quadruple-zeta one, in PySCF, 4 runs (13 atoms): 934 to 1,563 s each on 16 vCPUs (AMD EPYC, Intel Xeon)."]}